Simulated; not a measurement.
{"formula": "TlAgZrF6", "space_group": "P312", "property": "orbital make-up of the electronic states", "method": {"name": "r²SCAN, with Löwdin's projections of the states", "program": "our DFT code", "known_error": "In our tests on 61 crystals, our DFT code and VASP agreed within 0.05 eV on a centre and 1 point on a share nine times in ten, but another choice of orbitals often changes a share by 10 to 60% of itself, and typically moves a centre by 0.1 eV, or by 0.3 for an early metal's d and 0.7 for a metal's p."}, "notes": ["Our DFT code projects the states on free atoms' orbitals, made orthogonal by Löwdin's method, and our own script averages over energy, so counts and shares are approximate.", "A shell's centre is the mean energy of the middle 80% of its filled states, over all its element's atoms, and its marks are the means around their 10% and 90% points. Its count includes its share of the bonds, so a formally empty shell has one too.", "What a shell has below the lowest energy that is counted, as in the 2s bands of N, O and F, is left out, so its count can be short.", "Energies are from the valence-band top, and states are counted down to −12 eV, or −17 for Tl 6s. A shell may have gaps between its marks, so its centre is a mean and needn't be a level. Weight in a distant band can pull a mark far out, and the centre too.", "The shares of the highest filled and the lowest empty state are means over any states that are degenerate with them. Those within 0.3 eV can differ, since a flatter band nearby can outweigh that state.", "These states are calculated without spin–orbit coupling, which would split Tl 6p.", "The remaining notes are on the crystal's structure and ground state.", "r²SCAN puts Cu's and Ag's filled d levels too high, so such a compound's gap is typically 1 to 2 eV too narrow, and can close.", "With spin–orbit coupling a gap in r²SCAN is usually too narrow, so it needn't be nearer the real one than the gap without."], "caution": "Some of these results are doubtful; see the notes after them.", "structure": {"cell": {"a": 6.137, "c": 5.402}, "sites": [["Tl", "1a", 0, 0, 0], ["Ag", "1d", "1/3", "2/3", 0.5], ["Zr", "1f", "2/3", "1/3", 0.5], ["F", "6l", 0.4016, 0.0535, 0.7095]], "relaxed_in": "r²SCAN", "starting_structure": "a calculated one from the Alexandria database"}, "values": {"filled_shells": {"Tl 6s": {"electrons_per_atom": 1.9, "centre_eV": -2.23, "lower_mark_eV": -5.2, "upper_mark_eV": -1.2}, "Tl 6p": {"electrons_per_atom": 0.3, "centre_eV": -3.99, "lower_mark_eV": -5.0, "upper_mark_eV": -2.9}, "Ag 4d": {"electrons_per_atom": 10.0, "centre_eV": -0.49, "lower_mark_eV": -2.0, "upper_mark_eV": 0.0}, "Zr 4d": {"electrons_per_atom": 1.5, "centre_eV": -4.69, "lower_mark_eV": -5.1, "upper_mark_eV": -3.7}, "F 2p": {"electrons_per_atom": 5.6, "centre_eV": -3.67, "lower_mark_eV": -4.9, "upper_mark_eV": -2.7}}, "shares_within_0.3_eV_of_the_valence_band_top_percent": {"Ag 4d": 83, "F 2p": 15, "Tl 6s": 1, "the rest": 1}, "shares_within_0.3_eV_of_the_conduction_band_bottom_percent": {"Tl 6p": 38, "Zr 4d": 6, "F 2p": 2, "Tl 6s": 1, "the rest": 53}, "shares_of_the_highest_filled_state_percent": {"Ag 4d": 77, "F 2p": 17, "Tl 6s": 4, "the rest": 1}, "shares_of_the_lowest_empty_state_percent": {"Tl 6p": 43, "Zr 4d": 4, "F 2p": 2, "the rest": 52}}, "ground_state": {"method": "r²SCAN", "program": "our DFT code", "energy_above_hull_meV_per_atom": 59, "magnetic_order": "none"}, "notes_on_the_results": {"notes": ["The rest of the states lies in shells that aren't named, such as most elements' outer s, or in no orbital, as between the atoms. At the conduction-band bottom it is so large that the named shells are a poor description. Most metals' empty p shells aren't projected on, so their neighbours' counts and shares take in part of that weight.", "The remaining notes are on the crystal's structure and ground state.", "The crystal's relaxation began in space group C2 with 9 atoms in the primitive cell, and ended within 0.03 Å of the higher symmetry of space group P312."]}, "run_times": {"this_property": ["Our DFT code, r²SCAN single point with density of states (9 atoms, 5×5×5 k-mesh, 1,210-point k-mesh for the density of states): 16 s on 16 vCPUs (AMD EPYC)."]}}